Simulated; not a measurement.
{"formula": "NpFe2", "space_group": "Fd-3m", "property": "Bader charges", "method": {"name": "r²SCAN, with Bader's analysis of the density", "program": "our DFT code", "known_error": "In our tests on over 100 crystals, our DFT code's and VASP's mean charges of an element differed by 0.01 e in the median, and by about 0.3 e at most, in perchlorates, where our DFT code's match a calculation with all the electrons."}, "notes": ["A Bader charge is not an oxidation state: in a salt it's usually smaller, and in an alloy it also counts how the atoms share the space.", "Our own script averages the atoms' charges, and gives any maximum of the density on a bond between two like atoms of a non-metal or metalloid to those atoms.", "Electrons between the atoms, as in an electride, count as an atom's unless the density has a maximum there.", "The values leave out spin–orbit coupling.", "The remaining notes are on the crystal's structure and ground state.", "r²SCAN puts the magnetic metals Cr, Fe and Co too low in energy beside many of their compounds, so one that has been made can seem unstable, most of all where that element is among its competing phases.", "A partly filled 5f shell has several states in r²SCAN, and a calculation can end in one that is up to 0.1 eV per atom above the lowest, with another gap and another ranking of the magnetic orders. In our tests, r²SCAN's volumes for metals with moments on uranium, plutonium or americium ran from 6% too small to 15% too large.", "The ground state's moments on neptunium are the spins alone, without the orbital moments that spin–orbit coupling brings. The real moments on neptunium, and their order, may be quite different, and in many such metals they vanish.", "DFT can miss strong correlation in the 5f bands of neptunium, so the real states at the Fermi level may be quite different.", "r²SCAN can give a metal moments that are too large, or that the real one lacks, and can choose the wrong order."], "structure": {"origin_choice": 2, "cell": {"a": 7.228}, "sites": [["Np", "8a", 0.125, 0.125, 0.125], ["Fe", "16d", 0.5, 0.5, 0.5]], "relaxed_in": "r²SCAN", "starting_structure": "a calculated one from the Materials Project"}, "values": {"mean_charges_e": {"Np": 0.73, "Fe": -0.37}, "mean_basin_volumes_Å3": {"Np": 19.9, "Fe": 13.7}}, "ground_state": {"method": "r²SCAN", "program": "our DFT code", "energy_above_hull_meV_per_atom": 16, "magnetic_order": "ferrimagnetic"}, "run_times": {"this_property": ["Our DFT code, r²SCAN single point with Bader charges (6 atoms, 1,024 k-points, spin-polarised): 41 s on 4 vCPUs (AMD EPYC)."]}}